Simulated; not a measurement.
{"formula": "Co6AlGe", "space_group": "P4/mmm", "property": "plasma frequency and Fermi velocity", "method": {"name": "r²SCAN", "program": "The DFT code and BoltzTraP2 26.3.1", "known_error": "In our tests on 28 metals, its plasma frequencies missed the measured ones by 13% in the median and were mostly too high, most of all in the magnets Fe and FeSn, at 1.7 and 2.6 times the measured."}, "notes": ["BoltzTraP2 interpolated the bands from 1326 irreducible k-points. The sums over the Fermi surface are at 300 K, without spin–orbit coupling. The plasma frequency is Drude's, unscreened. All electrons are taken to have one mean free path λ, which isn't calculated. Correlations that make electrons heavier are left out.", "These are the figures of the magnetic order that is given, and can change much with that order.", "The remaining notes are on the crystal's structure and ground state.", "r²SCAN puts the magnetic metals Cr, Fe and Co too low in energy beside many of their compounds, so one that has been made can seem unstable, most of all where that element is among its competing phases.", "r²SCAN can give a metal moments that are too large, or that the real one lacks, and can choose the wrong order."], "values": {"plasma_frequency_eV": 5.89, "rms_fermi_velocity_1e5_m_per_s": 6.32, "resistivity_times_mean_free_path_1e-16_ohm_m2": 11.4, "lowest_plasma_frequency_eV": 5.65, "highest_plasma_frequency_eV": 6.01, "resistivity_times_mean_free_path_along_best_axis_1e-16_ohm_m2": 11.2, "resistivity_times_mean_free_path_along_worst_axis_1e-16_ohm_m2": 11.9, "spin_polarisation_of_current_percent": 91}, "structure": {"cell": {"a": 3.998, "c": 5.657}, "sites": [["Co", "1a", 0, 0, 0], ["Co", "1d", 0.5, 0.5, 0.5], ["Co", "4i", 0, 0.5, 0.247], ["Al", "1b", 0, 0, 0.5], ["Ge", "1c", 0.5, 0.5, 0]], "relaxed_in": "r²SCAN", "starting_structure": "a calculated one from the Open Quantum Materials Database"}, "ground_state": {"method": "r²SCAN", "program": "dft", "energy_above_hull_meV_per_atom": 27, "magnetic_order": "ferromagnetic"}, "notes_on_the_results": {"notes": ["The plasma frequency is 6.01 eV in the ab plane and 5.65 along c, with a root mean square of 5.89.", "The resistivity times λ is 11.2 × 10⁻¹⁶ Ω m² in the ab plane and 11.9 along c, with a harmonic mean of 11.4.", "The mean plasma frequency is 5.75 eV for the majority spin and 1.28 eV for the minority spin, which add in squares. In these sums the two spins have 0.16 and 0.21 states per eV and atom, with root-mean-square velocities of 9.42 and 1.82 × 10⁵ m/s. With one relaxation time, the current's spin polarisation is 91%, in favour of the majority spin."]}, "run_times": {"this_property": ["r²SCAN single point with band energies, 9 runs (8 atoms, 972 k-points, spin-polarised): from 13 s (bands at 220 k-points) to 20 s (bands at 442 k-points) on 16 vCPUs (AMD EPYC), summing to 2.5 min.", "BoltzTraP2, band interpolation and Boltzmann transport, 4 runs (8 atoms, 18 bands): from 35 s (90 irreducible k-points) to 43 s (1,326 irreducible k-points) on 4 vCPUs (Intel Xeon), summing to 2.5 min.", "Together these used 51 vCPU-minutes."]}}